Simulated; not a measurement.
{"formula": "SrCr(PO4)2", "space_group": "P-1", "property": "Bader charges", "method": {"name": "r²SCAN+U (U = 1 eV on Cr), with Bader's analysis of the density", "program": "our DFT code", "known_error": "In our tests on over 100 crystals, our DFT code's and VASP's mean charges of an element differed by 0.01 e in the median, and by about 0.3 e at most, in perchlorates, where our DFT code's match a calculation with all the electrons."}, "notes": ["Sites are numbered by element in the order of the structure's list, and are given only where an element's atoms differ by 0.05 e or more.", "A Bader charge is not an oxidation state: in a salt it's usually smaller, and in an alloy it also counts how the atoms share the space.", "Our own script averages the atoms' charges, and gives any maximum of the density on a bond between two like atoms of a non-metal or metalloid to those atoms.", "The remaining notes are on the crystal's structure and ground state.", "r²SCAN+U can choose the wrong magnetic order, or give one to a crystal that really has none."], "caution": "The crystal's structure or ground state is in some doubt; see the notes after the results.", "structure": {"cell": {"a": 5.379, "b": 6.861, "c": 9.007, "alpha": 107.97, "beta": 99.97, "gamma": 99.24}, "sites": [["Sr", "2i", 0.2836, 0.2519, 0.0391], ["Cr", "2i", 0.3554, 0.6526, 0.4291], ["P", "2i", 0.1337, 0.4576, 0.6927], ["P", "2i", 0.3885, 0.9603, 0.2425], ["O", "2i", 0.0424, 0.7559, 0.4233], ["O", "2i", 0.084, 0.4115, 0.3085], ["O", "2i", 0.127, 0.9376, 0.1392], ["O", "2i", 0.2518, 0.4845, 0.8638], ["O", "2i", 0.4141, 0.7441, 0.2668], ["O", "2i", 0.358, 0.5235, 0.6138], ["O", "2i", 0.398, -0.0274, 0.8316], ["O", "2i", 0.4215, 0.1249, 0.4124]], "relaxed_in": "r²SCAN+U (U = 1 eV on Cr)", "starting_structure": "a calculated one from the Materials Project"}, "values": {"mean_charges_e": {"Sr": 1.71, "Cr": 2.09, "P": 3.86, "O": -1.44}, "charges_of_unlike_sites_e": {"O1": -1.37, "O2": -1.37, "O3": -1.55, "O4": -1.55, "O5": -1.35, "O6": -1.47, "O7": -1.53, "O8": -1.33}, "mean_basin_volumes_Å3": {"Sr": 17.3, "Cr": 7.2, "P": 2.8, "O": 15.2}}, "ground_state": {"method": "r²SCAN+U", "program": "our DFT code", "energy_above_hull_meV_per_atom": 113, "magnetic_order": "ferromagnetic", "kind_of_order_is_decided_in_this_method": false}, "notes_on_the_results": {"notes": ["The remaining notes are on the crystal's structure and ground state.", "The crystal's relaxation moved far from the starting structure.", "Another structure of this formula, one from OQMD in space group C2/m, lies 103 meV per atom below the crystal.", "The magnetic order is undecided, since the lowest states are too close to rank with confidence.", "The gap depends on the order: in r²SCAN+U and on the same k-points, another state, with opposed spins and no net moment, has a gap that is 0.05 eV wider.", "In our tests on oxides of tetravalent or pentavalent Cr, so narrow a gap in r²SCAN with a U was typically a quarter of HSE06's. So it may be several times too narrow, though the only one that we could set against measurement was too wide."]}, "run_times": {"this_property": ["Our DFT code, r²SCAN+U single point with Bader charges (24 atoms, 144 k-points, spin-polarised): 52 s on 16 vCPUs (AMD EPYC)."]}}